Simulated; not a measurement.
{"material": "Tl(0001) on O-ended PtCoO₂(01−11) (delafossite structure)", "family": "metal films on metallic oxides", "design": {"metal": "Tl(0001)", "substrate": "PtCoO2(01-11):O"}, "interface": "Tl(0001) on O-ended PtCoO₂(01−11) (delafossite structure)", "metal_structure": "hcp", "model": "A clean film on a clean face, at 0 K. It is strained to a common cell with at least six of its atoms to a layer, and never to a smaller one or a multiple of that, even where the two lattices match, so it usually meets the face at many different sites. The work of adhesion is the work to part them, or twice the metal's surface energy if that is less. The contact angle follows from it by the Young–Dupré equation.", "method": "r²SCAN+rVV10 with PAW at 450 eV, in the DFT code. The learned potential PET-MAD searched for the face's reconstruction and the film's placing, and DFT relaxed the lowest that it found, with the ceramic's lower half held and the film's outer layers rigid. There is no dipole correction. Each material's crystal and surface energy, and an insulator's band edges, were calculated once beforehand, and aren't among this design's timed runs.", "check_against_measurements": {"summary": "No measurement of wetting was found for these crystals, so the values are unchecked. On insulating oxides and halides, the same method's changes were 0.73 J/m² off, against 0.84 for predicting none.", "properties": {}}, "known_limit": "There is no Hubbard U, and no spin unless the metal is a magnet, so the oxide's metal ions at the cut face may be poorly described.", "warnings": ["This face's ending names its highest atoms, or an ionic crystal's highest cation, which needn't make up its whole outer plane.", "To fit the cell, the film is strained by over 7% in one direction, far more than a thick film would hold. The work to part is that strained film's, while the metal's surface energy, which sets the contact angle and caps the work of adhesion, is the unstrained one."], "work_of_adhesion_J_per_m2": 0.94, "work_to_part_J_per_m2": 1.68, "work_to_part_before_sides_relax_J_per_m2": 1.94, "work_to_part_by_PET_MAD_J_per_m2": 1.36, "given_back_as_sides_relax_J_per_m2": {"film": 0.14, "ceramic": 0.13}, "contact_angle_degrees": 0, "metal_surface_energy_J_per_m2": 0.47, "ceramic_surface_energy_mean_of_both_faces_J_per_m2": 2.37, "first_layer_above_highest_ceramic_atom_angstrom": 1.42, "first_layer_to_nearest_ceramic_atom": {"Tl–Co": {"least_angstrom": 2.72, "mean_angstrom": 3.35, "film_atoms": 10, "film_atoms_near_the_least": 4, "near_means_within_angstrom": 0.35}, "Tl–O": {"least_angstrom": 2.34, "mean_angstrom": 2.81, "film_atoms": 10, "film_atoms_near_the_least": 5, "near_means_within_angstrom": 0.35}, "Tl–Pt": {"least_angstrom": 2.84, "mean_angstrom": 3.28, "film_atoms": 10, "film_atoms_near_the_least": 6, "near_means_within_angstrom": 0.35}}, "in_the_top_angstrom_of_a_cell_of_the_bare_face": "3 O, 1 Pt and 1 Co", "area_angstrom2": 100.8, "film_principal_strains": [0.0431, -0.0833], "angle_as_laid_between_film_shortest_in_plane_bond_and_face_shortest_repeat_degrees": 31.3, "k_mesh": [5, 2, 1], "crystals": ["PtCoO₂ is indexed in R-3m, with a = 2.811 Å, c = 17.763 Å, as DFT relaxed it. It started from the Materials Project's entry mp-19210, which PET-MAD relaxed first."], "structure_relaxed_by_PET_MAD": {"cell_angstrom": [[0.439, -5.606, 0.0], [17.765, 2.803, 0.0], [0.0, 0.0, 29.916]], "elements": ["Co", "Co", "O", "O", "Pt", "Pt", "O", "O", "Co", "Co", "O", "O", "Pt", "Pt", "O", "O", "Co", "Co", "O", "O", "Pt", "Pt", "O", "O", "Co", "Co", "O", "O", "Pt", "Pt", "O", "O", "Co", "Co", "O", "O", "Pt", "Pt", "O", "O", "Co", "Co", "O", "O", "Pt", "Pt", "O", "O", "Co", "Co", "O", "O", "Pt", "Pt", "O", "O", "Co", "Co", "O", "O", "Pt", "Pt", "O", "O", "Co", "Co", "O", "O", "Pt", "Pt", "O", "O", "Co", "Co", "O", "O", "Pt", "Pt", "O", "O", "Co", "Co", "O", "O", "Pt", "Pt", "O", "O", "Tl", "Tl", "Tl", "Tl", "Tl", "Tl", "Tl", "Tl", "Tl", "Tl", "Tl", "Tl", "Tl", "Tl", "Tl", "Tl", "Tl", "Tl", "Tl", "Tl", "Tl", "Tl", "Tl", "Tl", "Tl", "Tl", "Tl", "Tl", "Tl", "Tl", "Tl", "Tl", "Tl", "Tl", "Tl", "Tl", "Tl", "Tl", "Tl", "Tl"], "positions_angstrom": [[9.431, -3.489, 5.5], [9.211, -0.686, 5.5], [14.099, 1.105, 5.539], [14.318, -1.698, 5.539], [12.17, 0.954, 5.855], [12.39, -1.849, 5.855], [10.164, 0.798, 6.032], [10.384, -2.005, 6.032], [15.411, -3.022, 6.208], [15.191, -0.22, 6.208], [2.602, -4.026, 6.358], [2.383, -1.223, 6.358], [0.674, -4.178, 6.679], [0.455, -1.375, 6.679], [16.217, 1.271, 6.847], [16.437, -1.532, 6.847], [3.262, 0.256, 7.014], [3.482, -2.547, 7.014], [8.669, -3.55, 7.162], [8.45, -0.747, 7.162], [6.712, -3.704, 7.443], [6.492, -0.901, 7.443], [4.732, -3.859, 7.647], [4.512, -1.056, 7.647], [9.426, 0.739, 7.807], [9.646, -2.063, 7.807], [14.764, -3.073, 7.95], [14.544, -0.27, 7.95], [12.799, -3.226, 8.217], [12.579, -0.424, 8.217], [10.829, -3.38, 8.471], [10.61, -0.578, 8.471], [15.505, 1.216, 8.6], [15.725, -1.587, 8.6], [2.624, 0.206, 8.758], [2.844, -2.597, 8.758], [0.658, 0.052, 9.023], [0.878, -2.751, 9.023], [16.894, -2.905, 9.287], [16.674, -0.103, 9.287], [4.023, -3.915, 9.418], [3.803, -1.112, 9.418], [8.696, 0.682, 9.549], [8.916, -2.121, 9.549], [6.727, 0.527, 9.82], [6.947, -2.275, 9.82], [4.748, 0.375, 10.106], [4.968, -2.429, 10.111], [10.092, -3.443, 10.233], [9.874, -0.639, 10.228], [14.766, 1.159, 10.344], [14.984, -1.644, 10.347], [12.789, 1.0, 10.588], [13.008, -1.804, 10.595], [10.827, 0.846, 10.89], [11.041, -1.96, 10.893], [16.148, -2.965, 11.028], [15.928, -0.156, 11.028], [3.294, -3.955, 11.173], [3.075, -1.155, 11.17], [1.311, -4.116, 11.384], [1.092, -1.315, 11.372], [16.88, 1.326, 11.683], [17.098, -1.476, 11.687], [4.027, 0.345, 11.9], [4.25, -2.477, 11.916], [9.368, -3.512, 11.996], [9.155, -0.714, 11.982], [7.371, -3.659, 12.167], [7.164, -0.855, 12.199], [5.443, -3.79, 12.509], [5.223, -0.98, 12.508], [10.114, 0.773, 12.676], [10.349, -2.03, 12.674], [15.391, -3.035, 12.778], [15.173, -0.21, 12.778], [13.399, -3.206, 13.013], [13.183, -0.376, 13.004], [11.446, -3.357, 13.377], [11.23, -0.549, 13.369], [16.145, 1.266, 13.473], [16.362, -1.537, 13.436], [3.206, 0.312, 13.56], [3.445, -2.484, 13.589], [1.254, 0.12, 13.753], [1.483, -2.674, 13.758], [17.484, -2.845, 14.12], [17.273, -0.068, 14.115], [8.817, -5.453, 14.672], [7.012, -2.944, 14.888], [12.413, -4.868, 15.598], [10.322, -2.334, 15.632], [15.807, -4.444, 16.085], [14.108, -1.798, 15.409], [19.732, -4.047, 16.268], [17.699, -1.421, 16.234], [22.948, -3.657, 14.837], [21.387, -1.033, 15.598], [8.712, -2.868, 18.816], [7.322, -5.982, 17.609], [12.252, -2.298, 18.401], [10.652, -5.409, 18.753], [15.704, -1.804, 18.854], [14.159, -4.852, 18.861], [19.611, -1.216, 18.952], [17.827, -4.322, 18.883], [23.188, -0.694, 18.748], [21.724, -3.728, 18.833], [9.254, -6.419, 21.658], [7.258, -3.897, 21.658], [12.807, -5.859, 21.658], [10.81, -3.336, 21.658], [16.36, -5.298, 21.658], [14.363, -2.776, 21.658], [19.913, -4.738, 21.658], [17.916, -2.215, 21.658], [23.466, -4.177, 21.658], [21.469, -1.655, 21.658], [8.961, -2.682, 24.416], [7.404, -5.765, 24.416], [12.514, -2.122, 24.416], [10.957, -5.205, 24.416], [16.067, -1.561, 24.416], [14.51, -4.644, 24.416], [19.62, -1.001, 24.416], [18.063, -4.084, 24.416], [23.172, -0.44, 24.416], [21.616, -3.523, 24.416]]}, "structure_relaxed_by_DFT": {"cell_angstrom": [[0.439, -5.606, 0.0], [17.765, 2.803, 0.0], [0.0, 0.0, 29.916]], "elements": ["Co", "Co", "O", "O", "Pt", "Pt", "O", "O", "Co", "Co", "O", "O", "Pt", "Pt", "O", "O", "Co", "Co", "O", "O", "Pt", "Pt", "O", "O", "Co", "Co", "O", "O", "Pt", "Pt", "O", "O", "Co", "Co", "O", "O", "Pt", "Pt", "O", "O", "Co", "Co", "O", "O", "Pt", "Pt", "O", "O", "Co", "Co", "O", "O", "Pt", "Pt", "O", "O", "Co", "Co", "O", "O", "Pt", "Pt", "O", "O", "Co", "Co", "O", "O", "Pt", "Pt", "O", "O", "Co", "Co", "O", "O", "Pt", "Pt", "O", "O", "Co", "Co", "O", "O", "Pt", "Pt", "O", "O", "Tl", "Tl", "Tl", "Tl", "Tl", "Tl", "Tl", "Tl", "Tl", "Tl", "Tl", "Tl", "Tl", "Tl", "Tl", "Tl", "Tl", "Tl", "Tl", "Tl", "Tl", "Tl", "Tl", "Tl", "Tl", "Tl", "Tl", "Tl", "Tl", "Tl", "Tl", "Tl", "Tl", "Tl", "Tl", "Tl", "Tl", "Tl", "Tl", "Tl"], "positions_angstrom": [[9.431, -3.489, 5.5], [9.211, -0.686, 5.5], [14.099, 1.105, 5.539], [14.318, -1.698, 5.539], [12.17, 0.954, 5.855], [12.39, -1.849, 5.855], [10.164, 0.798, 6.032], [10.384, -2.005, 6.032], [15.411, -3.022, 6.208], [15.191, -0.22, 6.208], [2.602, -4.026, 6.358], [2.383, -1.223, 6.358], [0.674, -4.178, 6.679], [0.455, -1.375, 6.679], [16.217, 1.271, 6.847], [16.437, -1.532, 6.847], [3.262, 0.256, 7.014], [3.482, -2.547, 7.014], [8.669, -3.55, 7.162], [8.45, -0.747, 7.162], [6.712, -3.704, 7.443], [6.492, -0.901, 7.443], [4.732, -3.859, 7.647], [4.512, -1.056, 7.647], [9.426, 0.739, 7.807], [9.646, -2.063, 7.807], [14.764, -3.073, 7.95], [14.544, -0.27, 7.95], [12.799, -3.226, 8.217], [12.579, -0.424, 8.217], [10.829, -3.38, 8.471], [10.61, -0.578, 8.471], [15.505, 1.216, 8.6], [15.725, -1.587, 8.6], [2.624, 0.206, 8.758], [2.844, -2.597, 8.758], [0.658, 0.052, 9.023], [0.878, -2.751, 9.023], [16.894, -2.905, 9.287], [16.674, -0.103, 9.287], [4.023, -3.915, 9.418], [3.803, -1.112, 9.418], [8.696, 0.682, 9.549], [8.916, -2.121, 9.549], [6.727, 0.527, 9.82], [6.947, -2.275, 9.82], [4.756, 0.375, 10.104], [4.976, -2.431, 10.106], [10.093, -3.443, 10.238], [9.877, -0.637, 10.23], [14.756, 1.153, 10.344], [14.974, -1.65, 10.346], [12.78, 0.998, 10.598], [13.001, -1.807, 10.612], [10.828, 0.847, 10.888], [11.044, -1.961, 10.899], [16.143, -2.971, 11.029], [15.923, -0.164, 11.029], [3.286, -3.963, 11.171], [3.067, -1.162, 11.167], [1.306, -4.126, 11.403], [1.086, -1.322, 11.394], [16.877, 1.319, 11.681], [17.094, -1.484, 11.68], [4.025, 0.338, 11.899], [4.249, -2.487, 11.909], [9.361, -3.504, 11.972], [9.153, -0.705, 11.953], [7.359, -3.652, 12.162], [7.164, -0.852, 12.185], [5.429, -3.797, 12.535], [5.218, -0.987, 12.508], [10.084, 0.78, 12.694], [10.317, -2.02, 12.674], [15.383, -3.045, 12.748], [15.167, -0.222, 12.75], [13.388, -3.205, 12.991], [13.174, -0.383, 12.982], [11.43, -3.342, 13.378], [11.221, -0.547, 13.355], [16.124, 1.253, 13.462], [16.336, -1.55, 13.438], [3.204, 0.286, 13.555], [3.434, -2.504, 13.569], [1.239, 0.099, 13.739], [1.463, -2.691, 13.735], [17.468, -2.858, 14.098], [17.256, -0.078, 14.096], [8.845, -5.587, 14.69], [7.106, -3.017, 14.921], [12.453, -4.891, 15.575], [10.397, -2.418, 15.657], [15.948, -4.427, 16.144], [14.074, -1.811, 15.395], [19.781, -4.064, 16.224], [17.751, -1.433, 16.228], [22.956, -3.724, 14.833], [21.466, -1.072, 15.5], [8.627, -2.71, 18.673], [7.262, -5.894, 17.493], [12.183, -2.16, 18.465], [10.542, -5.25, 18.556], [15.661, -1.678, 18.662], [14.057, -4.735, 18.716], [19.682, -1.139, 18.797], [17.838, -4.204, 18.762], [23.191, -0.643, 18.544], [21.778, -3.671, 18.662], [9.288, -6.436, 21.421], [7.292, -3.914, 21.421], [12.841, -5.875, 21.421], [10.845, -3.353, 21.421], [16.394, -5.315, 21.421], [14.398, -2.792, 21.421], [19.947, -4.754, 21.421], [17.951, -2.232, 21.421], [23.5, -4.194, 21.421], [21.504, -1.671, 21.421], [8.995, -2.699, 24.179], [7.438, -5.782, 24.179], [12.548, -2.138, 24.179], [10.991, -5.221, 24.179], [16.101, -1.578, 24.179], [14.544, -4.661, 24.179], [19.654, -1.017, 24.179], [18.097, -4.1, 24.179], [23.207, -0.457, 24.179], [21.65, -3.54, 24.179]]}, "work_of_adhesion_is_capped": "The calculated work to part is larger than the metal's own work of cohesion, so the work of adhesion is the latter. The work to part is the interface's, and a margin of under about 0.1 J/m² doesn't settle which would break first.", "notes_on_the_results": {"warnings": ["In every placing that PET-MAD tried, some atom left its layer, so this interface is not abrupt."]}, "run_times": ["search of a film's placings with PET-MAD (128 atoms): 192 s on 16 vCPUs (AMD EPYC).", "r²SCAN+rVV10 relaxation of a slab, 5 runs (40 to 128 atoms): 63 to 582 s each on 16 vCPUs (AMD EPYC)."]}